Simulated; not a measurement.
{"formula": "AgV2(PO4)3", "space_group": "R-3c", "property": "altermagnetism and spin splitting", "method": {"name": "r²SCAN+U (U = 1 eV on V)", "program": "dft", "known_error": "Its classing of a given order agreed with a second analysis for all 137 antiferromagnets in our tests, and r²SCAN overstated the largest splitting by 40% in the one metal that we set against photoemission (Yang et al., arXiv:2405.12575)."}, "notes": ["These values belong to the calculated collinear order, which may well not be the real one, and another order would have others.", "In the calculated order, spins are opposed in all of the V–V pairs at 4.54 Å and in none at 4.97 Å. The real crystal's pattern can be another.", "The remaining notes are on the crystal's structure and ground state.", "r²SCAN+U can choose the wrong magnetic order, or give one to a crystal that really has none.", "A U can give moments to a compound with one d electron that really has none, as it does the metal SrVO₃, and VO₂, whose ions really pair."], "caution": "Some of these results are doubtful; see the notes after them.", "values": {"is_altermagnet": true, "largest_spin_moment_within_a_sphere_μB": 0.83, "wave_type": "g", "mean_splitting_in_the_top_1_eV_of_filled_states_eV": 0.004, "mean_splitting_in_the_bottom_1_eV_of_empty_states_eV": 0.009, "largest_splitting_in_those_filled_states_eV": 0.034, "is_clearly_below_other_sorts_of_order": false, "best_other_order_less_best_altermagnet_meV_per_magnetic_atom": 0.5}, "structure": {"cell": {"a": 8.458, "c": 21.813}, "sites": [["Ag", "6b", 0, 0, 0], ["V", "12c", 0, 0, 0.146], ["P", "18e", 0.2863, 0, 0.25], ["O", "36f", 0.0281, 0.1914, 0.9099], ["O", "36f", 0.0287, 0.201, 0.1922]], "relaxed_in": "r²SCAN+U (U = 1 eV on V)", "starting_structure": "a guess, made by putting other elements into another crystal's structure, and relaxing or resizing it with learned potentials"}, "ground_state": {"method": "r²SCAN+U", "program": "dft", "energy_above_hull_meV_per_atom": 0, "magnetic_order": "antiferromagnetic"}, "notes_on_the_results": {"notes": ["It is an altermagnet, of g-wave type. No translation or inversion takes one spin's atoms to the other's, but a twofold rotation does. So the two spins' bands are split, with a sign that changes across four surfaces through Γ. Of the orders that were searched, the best that isn't an altermagnet lies within 0.5 meV per V of it, which is too close to rank. That compares the best order of each sort on the structure and k-points of the search's rougher runs, and so leaves out what each gains by relaxing. An order that alternates from cell to cell is no altermagnet. For each of the 3 distinct ways to double the cell, the one that is most like this order was also run, with no atom moved from this order's own relaxed structure. The lowest of those, which alternates across the (012) planes, lies within 0.5 meV per V of it, which is too close to rank. The energy that is given for the best other order counts the lowest of the doubled cells too.", "The splittings leave out spin–orbit coupling, and are between each band and the same band of the other spin at its k-point. A mean splitting is over a mesh of 251 k-points that is skewed to keep off the planes where symmetry allows no splitting. The largest splitting found in the top 1 eV of the filled states is 0.034 eV, between −0.18 and −0.14 eV from the valence top, at a point near k = (0.17, 0.33, 0.33). Bands are paired in order of energy, which understates a splitting where they cross. Here k is in the reciprocal axes of the conventional cell."]}, "run_times": {"this_property": ["r²SCAN+U single point with band energies (36 atoms, 108 k-points, bands at 125 k-points, spin-polarised): 90 s on 16 vCPUs (AMD EPYC).", "r²SCAN+U single point, 4 runs (spin-polarised): from 17 s (36 atoms, 4×4×4 k-mesh) to 82 s (72 atoms, 32 k-points) on 16 vCPUs (AMD EPYC), summing to 3.7 min.", "Together these used 83 vCPU-minutes."]}}